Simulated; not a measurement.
{"formula": "La2(SeO3)3", "space_group": "Pnma", "property": "dielectric response", "method": {"name": "r²SCAN perturbation theory, at 0 K", "program": "dft", "known_error": "In our tests against measurements, in r²SCAN, electronic permittivities of main-group and closed-shell compounds were typically 4% too high (65 crystals), and static ones under 20 were 4% off (85, mostly measured at room temperature)."}, "notes": ["The indices and the reflectance, at normal incidence, hold well below the gap and above the vibrations, and the polarisability is by Clausius and Mossotti's relation. A single permittivity is a mean over directions, and the single index and the reflectance follow from the mean electronic permittivity. The principal indices are listed lowest first, and the birefringence is their spread.", "Tensors have x along a and y in the plane of a and b, and a Born tensor is that of the atom at its site's listed position, with a row for each direction of the field. An element's sites are numbered in the structure's order.", "The listed frequencies are harmonic, at Γ and transverse, with each degenerate set given once. Stability away from Γ wasn't calculated.", "The remaining notes are on the crystal's structure and ground state.", "The gap in r²SCAN is typically 20 to 30% too narrow, by our tests."], "caution": "The crystal's structure or ground state is in some doubt; see the notes after the results.", "structure": {"cell": {"a": 8.476, "b": 14.327, "c": 7.1}, "sites": [["La", "8d", 0.1987, 0.0639, 0.1813], ["Se", "4c", 0.4572, 0.25, 0.408], ["Se", "8d", 0.0478, 0.1245, 0.68], ["O", "4c", 0.1565, 0.25, 0.0682], ["O", "8d", 0.0572, 0.6557, 0.7618], ["O", "8d", 0.0745, 0.0403, 0.8508], ["O", "8d", 0.1149, 0.575, 0.413], ["O", "8d", 0.2004, 0.0974, 0.534]], "relaxed_in": "r²SCAN", "starting_structure": "a measured one from the Crystallography Open Database"}, "values": {"static_permittivity": 11.7, "electronic_permittivity": 3.57, "ionic_permittivity": 8.11, "refractive_index": 1.89, "principal_refractive_indices": [1.863, 1.896, 1.908], "birefringence": 0.045, "reflectance_below_the_gap": 0.095, "electronic_polarisability_Å3_per_formula_unit": 23.7, "static_permittivity_tensor": [[11.7, 0, 0], [0, 12.3, 0], [0, 0, 11.0]], "electronic_permittivity_tensor": [[3.64, 0, 0], [0, 3.47, 0], [0, 0, 3.6]], "born_charges_e": [{"site": "La", "mean": 4.33, "tensor": [[4.52, -0.21, -0.61], [-0.01, 4.02, -0.09], [-0.03, 0.09, 4.44]]}, {"site": "Se1", "mean": 2.52, "tensor": [[2.11, 0, 0.51], [0, 3.54, 0], [0.31, 0, 1.92]]}, {"site": "Se2", "mean": 2.65, "tensor": [[3.27, 0.06, 0.06], [0.04, 1.85, -0.2], [-0.1, -0.22, 2.82]]}, {"site": "O1", "mean": -1.6, "tensor": [[-1.97, 0, -0.21], [0, -1.78, 0], [0.34, 0, -1.04]]}, {"site": "O2", "mean": -1.87, "tensor": [[-1.77, 0.35, 0.44], [0.04, -2.53, -1.09], [0.14, -0.59, -1.31]]}, {"site": "O3", "mean": -1.91, "tensor": [[-1.66, 0.21, -0.34], [0.07, -1.72, 0.16], [-0.29, 0.85, -2.35]]}, {"site": "O4", "mean": -1.82, "tensor": [[-2.49, 0.88, -0.84], [0.31, -1.22, -0.17], [-0.72, 0.14, -1.75]]}, {"site": "O5", "mean": -1.84, "tensor": [[-1.94, 0.54, 0.79], [0.12, -1.29, 0.13], [0.73, -0.37, -2.29]]}], "infrared_active_frequencies_cm-1": [38, 68, 83, 87, 96, 98, 101, 110, 111, 116, 121, 125, 133, 138, 141, 146, 151, 153, 157, 165, 166, 166, 190, 193, 195, 218, 221, 222, 225, 234, 235, 235, 243, 349, 361, 363, 370, 374, 392, 399, 415, 424, 451, 451, 464, 469, 496, 662, 668, 674, 728, 734, 736, 740, 741, 788, 807, 814, 825, 845, 846], "permittivity_that_each_adds": [0.4, 0.01, 0.16, 0.07, 0.22, 0.03, 0.08, 0.01, 0.13, 0.09, 0.89, 0.01, 0.17, 0.07, 1.24, 0.07, 0.78, 0.19, 0.2, 0.09, 0.03, 0.66, 0.4, 0.01, 0.26, 0.0, 0.03, 0.07, 0.0, 0.04, 0.11, 0.0, 0.05, 0.16, 0.01, 0.05, 0.0, 0.07, 0.06, 0.12, 0.01, 0.1, 0.08, 0.02, 0.12, 0.01, 0.01, 0.06, 0.27, 0.01, 0.14, 0.0, 0.01, 0.09, 0.07, 0.01, 0.0, 0.0, 0.03, 0.02, 0.01], "other_optical_frequencies_cm-1": [29, 51, 53, 66, 71, 75, 76, 77, 79, 90, 90, 94, 102, 103, 105, 107, 110, 113, 113, 115, 116, 121, 121, 126, 129, 129, 134, 134, 137, 145, 148, 155, 155, 155, 156, 156, 164, 165, 168, 171, 172, 180, 188, 192, 192, 193, 195, 205, 206, 207, 215, 219, 226, 228, 228, 242, 247, 248, 250, 252, 345, 354, 356, 358, 360, 374, 376, 394, 395, 410, 411, 426, 433, 434, 449, 451, 459, 459, 463, 465, 472, 479, 667, 688, 689, 704, 713, 718, 719, 720, 725, 725, 731, 733, 750, 766, 782, 807, 810, 825, 831, 840, 843, 847], "highest_polar_longitudinal_frequency_cm-1": 862}, "ground_state": {"method": "r²SCAN", "program": "dft", "energy_above_hull_meV_per_atom": 0, "magnetic_order": "none"}, "notes_on_the_results": {"notes": ["Of the 8.11 that the ions add to the mean permittivity, 1.24 comes from the vibration at 141 cm⁻¹ (kinetic energy 53% La, 33% O and 15% Se), 0.89 from that at 121 cm⁻¹ (48% O, 33% Se and 20% La) and 0.78 from that at 151 cm⁻¹ (56% La, 27% Se and 17% O). The lowest vibration that adds 0.1 or more is at 38 cm⁻¹ (43% La, 35% Se and 22% O), and adds 0.40. The polar vibrations' mean frequency, weighted by what each adds and taken over inverse squares, is 115 cm⁻¹.", "The lowest optical vibration's kinetic energy is 49% La, 33% Se and 19% O, and the highest one's 90% O and 10% Se.", "The structure's symmetry forbids piezoelectricity.", "The remaining notes are on the crystal's structure and ground state.", "Learned potentials relaxed some other structures of this formula and put them higher, and DFT didn't calculate them, so one may still be lower."]}, "run_times": {"this_property": ["r²SCAN DFPT Γ-point phonons, permittivity and Born charges with their ground state (56 atoms, 12 k-points, further k-points of its own for the field's response): 3.9 min on 16 vCPUs (AMD EPYC)."]}}